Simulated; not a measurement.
{"formula": "CoRhSb2", "space_group": "Pnnm", "property": "a calculation that gave no result", "of": {"calculation": "magnetocrystalline anisotropy", "settings": {"functional": "r2SCAN", "self-consistent": false}}, "method": {"name": "magnetocrystalline anisotropy, for the crystal as relaxed in r²SCAN", "program": "dft"}, "notes": ["The remaining notes are on the crystal's structure and ground state.", "r²SCAN puts the magnetic metals Cr, Fe and Co too low in energy beside many of their compounds, so one that has been made can seem unstable, most of all where that element is among its competing phases.", "r²SCAN can give a metal moments that are too large, or that the real one lacks, and can choose the wrong order."], "structure": {"cell": {"a": 5.411, "b": 6.812, "c": 3.945}, "sites": [["Co", "2a", 0, 0, 0], ["Rh", "2d", 0, 0.5, 0.5], ["Sb", "4g", 0.2588, 0.336, 0]], "relaxed_in": "r²SCAN", "starting_structure": "a calculated one from the Open Quantum Materials Database"}, "ground_state": {"method": "r²SCAN", "program": "dft", "energy_above_hull_meV_per_atom": 128, "magnetic_order": "antiferromagnetic"}, "notes_on_the_results": {"notes": ["The anisotropy is not settled, since the spins' response to spin–orbit coupling comes out unstable. An unstable response may be the method's fault, or the calculated collinear order may be no minimum."]}, "run_times": {"this_calculation": ["r²SCAN single point with force-theorem magnetic anisotropy, stopped by an error, 3 runs (16 atoms, 150 k-points, spin-polarised): 2.6 to 4.9 min each on 16 vCPUs (Intel Xeon), summing to 10 min."]}}